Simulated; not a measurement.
{"formula": "RaLa2MnS5", "space_group": "I4/mcm", "property": "magnetic ordering temperature, exchange couplings and magnons", "method": {"name": "r²SCAN linear response, with a classical Monte Carlo", "program": "The DFT code and UppASD 6.0.2", "known_error": "On insulators it came within a fifth of the measured ordering temperature for 10 of 16 in our first test, but within a quarter for only 3 of 11 in a second, where it gave 0.5 to 5 times the measured one."}, "notes": ["The spins are turned slightly, with all the electrons free to relax, and the energy is mapped on E = −Σ J e·e over pairs of unit vectors, so a positive J favours parallel spins.", "The magnons are from linear spin-wave theory without anisotropy.", "The response is on a k-mesh of 75 points, with 192 empty bands and a smearing of 0.05 eV.", "The Curie–Weiss temperature is much rougher than an ordering temperature, and can have the wrong sign where couplings compete.", "A coupling's neighbours are the number of such pairs that an atom of its first site has, on average.", "With the same couplings, quantum spins S would have mean-field and Curie–Weiss temperatures (S + 1)/S times as large as these classical ones.", "For Cr, Mn, Fe and Ni, r²SCAN's couplings are about 1.1 to 1.7 times too strong (judging by Alaei et al., arXiv:2504.15764). Classical spins order too low, which partly hides that in the temperature.", "The values leave out spin–orbit coupling.", "The remaining notes are on the crystal's structure and ground state.", "Nearly all the compounds of Ra from which the hull is built are copies of like elements' compounds, so a missing competing phase is likelier than usual.", "Without a U, the gap in r²SCAN+rVV10 of a compound with moments on an open d shell can be several times too narrow.", "r²SCAN+rVV10 can choose the wrong magnetic order, or give one to a crystal that really has none."], "caution": "Some of these results are doubtful; see the notes after them.", "structure": {"cell": {"a": 8.026, "c": 13.847}, "sites": [["Ra", "4a", 0, 0, 0.25], ["La", "8h", 0.1625, 0.6625, 0], ["Mn", "4b", 0, 0.5, 0.25], ["S", "4c", 0, 0, 0], ["S", "16l", 0.15, 0.65, 0.3658]], "relaxed_in": "r²SCAN+rVV10", "starting_structure": "a guess, made by putting other elements into another crystal's structure, with its cell estimated from like compounds, by learned potentials and a fit to DFT's volumes"}, "values": {"neel_temperature_K": 65, "mean_field_temperature_K": 90, "curie_weiss_temperature_K": -88, "model_keeps_the_order": true, "magnon_bandwidth_meV": 9.5, "fastest_magnon_speed_km_per_s": 7.1, "slowest_magnon_speed_km_per_s": 4.2, "mean_spins_with_what_they_induce_μB": {"Mn": 4.96}, "chief_couplings": [{"pair": "Mn–Mn", "distance_Å": 5.68, "neighbours": 4, "spins": "opposed", "J_meV": -2.82}, {"pair": "Mn–Mn", "distance_Å": 6.92, "neighbours": 2, "spins": "opposed", "J_meV": -5.47}, {"pair": "Mn–Mn", "distance_Å": 8.95, "neighbours": 8, "spins": "parallel", "J_meV": 0.05}, {"pair": "Mn–Mn", "distance_Å": 10.6, "neighbours": 8, "spins": "opposed", "J_meV": -0.21}]}, "ground_state": {"method": "r²SCAN+rVV10", "program": "dft", "energy_above_hull_meV_per_atom": 0, "magnetic_order": "antiferromagnetic"}, "notes_on_the_results": {"notes": ["In this calculation it is an insulator.", "All of one atom's couplings add up to: Mn +23.2 meV. In such a sum each counts as positive where it favours this order. The model fades them out between 7 and 14 Å, and each sum is of the faded ones, though the chief couplings are given whole. In the model, parallel spins lie 23 meV per spin above this order, with the structure held.", "In the model this order is stable against every small turn, so no spiral, canting or other order lies lower.", "In our tests this response put near neighbours' couplings up to about 4 meV too far in favour of the order that it started from. With couplings as weak as these, that can decide whether the order is stable, and raise its temperature and its magnons' energies and speeds."]}, "run_times": {"this_property": ["r²SCAN single point (18 atoms, 32 k-points, spin-polarised, light settings): 43 s on 4 vCPUs (Intel Xeon).", "r²SCAN single point with exchange couplings (18 atoms, 75 k-points, spin-polarised): 4.2 min on 16 vCPUs (Intel Xeon).", "UppASD, classical Heisenberg Monte Carlo temperature scan with the model's ground state and spin waves (2 spins and 48 couplings per cell, supercells of some thousands of spins): 18 s on 16 vCPUs (AMD EPYC).", "Together these used 75 vCPU-minutes."]}}